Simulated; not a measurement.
{"formula": "Cs2NbSBr5", "space_group": "I4mm", "property": "electric field gradients and quadrupole couplings", "method": {"name": "r²SCAN+rVV10", "program": "dft", "known_error": "In our tests on 74 crystals, 83 quadrupole couplings of various elements lay typically 10% from the measured ones, and within 25% four times in five, though small ones can be far off."}, "notes": ["The gradients are for atoms at rest. Vzz is the tensor's principal value of largest size. A coupling is the size of eQVzz/h, for the isotope's tabulated quadrupole moment Q (Stone, IAEA, INDC(NDS)-0833, 2021). A site's number counts its element's sites in the structure's order.", "The remaining notes are on the crystal's structure and ground state.", "The gap of a halide in r²SCAN+rVV10 is typically 25 to 35% too narrow, by our tests."], "structure": {"cell": {"a": 7.438, "c": 10.81}, "sites": [["Cs", "4b", 0, 0.5, 0], ["Nb", "2a", 0, 0, 0.2253], ["S", "2a", 0, 0, 0.023], ["Br", "2a", 0, 0, 0.4844], ["Br", "8c", 0.2436, 0.2436, 0.2514]], "relaxed_in": "r²SCAN+rVV10", "starting_structure": "a guess, made by putting other elements into another crystal's structure, and relaxing or resizing it with learned potentials"}, "values": {"sites": {"Cs": {"Vzz_1e21_V_per_m2": -3.07, "asymmetry": 0.38, "isotope": "133Cs", "quadrupole_coupling_size_MHz": 0.255, "highest_NQR_line_MHz": 0.054}, "Nb": {"Vzz_1e21_V_per_m2": -10.3, "asymmetry": 0.0, "isotope": "93Nb", "quadrupole_coupling_size_MHz": 79.9, "highest_NQR_line_MHz": 13.3}, "S": {"Vzz_1e21_V_per_m2": -7.18, "asymmetry": 0.0, "isotope": "33S", "quadrupole_coupling_size_MHz": 12.0, "highest_NQR_line_MHz": 6.02}, "Br1": {"Vzz_1e21_V_per_m2": 14.4, "asymmetry": 0.0, "Vzz_axis": "along c (towards a neighbouring Nb)", "isotope": "79Br", "quadrupole_coupling_size_MHz": 107, "highest_NQR_line_MHz": 53.7}, "Br2": {"Vzz_1e21_V_per_m2": 20.6, "asymmetry": 0.43, "Vzz_axis": "towards a neighbouring Nb", "isotope": "79Br", "quadrupole_coupling_size_MHz": 154, "highest_NQR_line_MHz": 79.1}}}, "ground_state": {"method": "r²SCAN+rVV10", "program": "dft", "energy_above_hull_meV_per_atom": 0, "magnetic_order": "none"}, "notes_on_the_results": {"notes": ["By Löwdin's projections, Br1's p orbital along the axis of Vzz holds 1.75 electrons, and the two across it 1.84 each on average; Br2's p orbital along the axis of Vzz holds 1.66 electrons, and the two across it 1.81 each on average. These counts move charge from anions to cations, so they compare only between sites with like neighbours, and to about 0.03 electron. In our tests an imbalance of under 0.2 electron followed the gradient poorly."]}, "run_times": {"this_property": ["r²SCAN+rVV10 single point with electric field gradients (9 atoms, 5×5×5 k-mesh): 26 s on 4 vCPUs (Intel Xeon).", "r²SCAN+rVV10 single point (9 atoms, 5×5×5 k-mesh): 35 s on 4 vCPUs (Intel Xeon).", "Together these used 4.1 vCPU-minutes."]}}